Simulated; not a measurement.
{"material": "amorphous La₅₉Al₃₁Hf₁₀ oxide", "nominal_atomic_percent": {"Al": 12.16, "Hf": 3.92, "La": 23.14, "O": 60.78}, "how_its_cells_were_made": "The learned potential PET-MAD-S 1.6 cooled 6 melts of about 101 atoms (starting temperature 3700 to 4100 K) at 82 to 91 K/ps, with its pressure corrected to DFT's, to 45% of their starting temperature, and then to 300 K in a few ps. VASP, in r²SCAN+rVV10 without spin, then relaxed each glass's atoms and volume at 0 K. Springs kept the hot anions from pairing. So fast a quench leaves more disorder than a real glass has, and the composition may really crystallise or unmix.", "cell": "Number 3 of 6. One cell's values scatter about the glass's.", "atoms_in_the_cell": {"Al": 12, "Hf": 4, "La": 24, "O": 62}, "structure": {"method": "A learned potential's quench, last relaxed in r²SCAN+rVV10 by our DFT code.", "cubic_cell_side_angstrom": 11.571, "positions_angstrom": {"Al": [[0.48, 0.62, 1.63], [7.59, 11.46, 10.59], [7.96, 2.8, 2.82], [4.05, 2.46, 7.98], [9.58, 1.88, 0.06], [8.19, 8.27, 9.27], [1.84, 2.92, 3.13], [4.61, 8.19, 1.0], [6.96, 3.94, 8.28], [4.94, 2.26, 2.79], [10.5, 7.45, 1.14], [2.15, 9.27, 5.74]], "Hf": [[3.23, 1.14, 5.54], [7.5, 6.62, 6.58], [9.65, 1.66, 8.15], [1.24, 6.31, 4.26]], "La": [[6.17, 2.71, 11.18], [1.69, 6.88, 10.27], [0.07, 0.22, 5.37], [7.58, 8.62, 0.86], [7.1, 5.8, 3.16], [1.21, 2.8, 10.74], [3.89, 11.24, 0.12], [5.52, 10.32, 8.41], [8.75, 10.08, 6.96], [8.84, 11.37, 2.79], [1.95, 8.98, 2.38], [1.2, 3.49, 7.18], [9.77, 5.16, 9.74], [9.57, 4.13, 5.51], [3.48, 5.3, 1.6], [6.63, 1.44, 6.06], [11.01, 4.68, 1.71], [11.21, 7.3, 7.14], [10.54, 10.17, 10.51], [5.48, 9.25, 4.38], [4.03, 6.32, 6.64], [9.92, 8.25, 3.93], [5.69, 6.3, 10.06], [1.74, 11.0, 8.7]], "O": [[10.89, 0.71, 0.26], [2.69, 3.09, 8.89], [8.01, 10.91, 0.61], [1.02, 8.42, 4.6], [0.19, 7.12, 2.37], [0.97, 2.32, 1.72], [7.96, 0.53, 7.65], [4.86, 1.28, 4.27], [3.51, 3.26, 2.82], [9.79, 10.4, 4.95], [8.36, 1.99, 1.32], [6.06, 7.14, 5.16], [9.81, 8.46, 8.66], [6.46, 10.59, 5.98], [3.03, 7.55, 0.62], [3.72, 8.57, 6.08], [0.33, 5.73, 8.65], [2.99, 6.81, 3.46], [8.7, 1.28, 10.21], [4.97, 1.46, 1.24], [10.82, 6.17, 4.94], [8.05, 1.64, 4.13], [9.07, 4.12, 3.09], [0.99, 9.45, 7.02], [5.66, 6.97, 1.74], [5.94, 0.34, 10.29], [7.48, 4.33, 9.91], [4.39, 0.78, 7.29], [5.53, 8.65, 11.17], [6.18, 5.44, 7.72], [1.75, 11.01, 1.46], [8.86, 7.94, 5.87], [10.58, 2.12, 6.35], [7.94, 9.98, 9.7], [4.96, 4.61, 11.45], [2.53, 10.82, 4.97], [1.78, 5.79, 6.11], [6.32, 3.45, 2.69], [9.05, 6.82, 2.01], [3.69, 6.63, 8.87], [3.6, 3.1, 6.37], [11.1, 0.24, 3.04], [2.2, 0.78, 10.6], [8.2, 3.11, 7.36], [7.65, 9.23, 3.16], [8.04, 7.12, 10.53], [10.9, 6.42, 11.4], [1.67, 4.87, 0.25], [4.31, 9.52, 2.11], [1.65, 1.97, 4.55], [10.6, 11.45, 8.25], [7.58, 5.05, 5.26], [1.12, 4.5, 3.36], [5.64, 2.83, 8.58], [9.17, 5.76, 7.45], [6.96, 8.11, 8.02], [10.17, 9.14, 1.09], [1.68, 1.09, 6.98], [0.83, 9.11, 10.16], [3.68, 10.2, 9.48], [11.05, 2.92, 8.94], [10.29, 3.47, 11.49]]}}, "density": {"method": "The volume that VASP's r²SCAN+rVV10 gave after the learned potential's quench.", "known_error": "It was 4% from the measured density (root mean square) in 45 oxide glasses and dense films.", "g_per_cm3": 5.75}, "thermal_conductivity": {"method": "Calculated by the harmonic theory of Allen and Feldman, in r²SCAN+rVV10 without spin, by our plane-wave PAW DFT code. That relaxed the cell's atoms again at its volume, to 0.003 eV/Å, and found its force constants by perturbation theory, at 500 eV and Γ. They were interpolated to 4×4×4 wavevectors, with the long-ranged forces of the Born charges. A mode's diffusivity sums its couplings to the others by the heat flux, and we gave that sum's delta function a Gaussian's standard deviation of 0.93 meV, which is four spacings of the lower half of the modes. The modes have Bose–Einstein statistics, and the structure is frozen at every temperature. Anharmonicity, the long free paths of sound waves, any electrons' heat and a film's interfaces are left out.", "known_error": "It usually reads low, and it failed its check on films. For about 55 bulk oxide glasses at room temperature, it gave a median 0.8 of the measured value, and 0.65 to 1.1 for eight in ten. About a quarter of those were measured as diffusivities, which we multiplied by our own heat capacities. For 19 oxide and nitride films the median was 0.8 too, but that range was 0.5 to 1.6, and it predicted the changes between one laboratory's films no better than assuming none. In–Zn and In–Ga–Zn oxides read 0.45 to 0.75, and no oxide of Hf or Zr could be checked. Other temperatures are nearly unchecked, and the cold values can be much lower still, as Si₃N₄'s was at 100 K.", "at_300_k_w_per_m_k": 0.706, "along_x_y_and_z_at_300_k_w_per_m_k": [0.706, 0.705, 0.706], "by_temperature_w_per_m_k": {"100 K": 0.384, "150 K": 0.515, "200 K": 0.604, "250 K": 0.664, "300 K": 0.706, "400 K": 0.756, "500 K": 0.783, "600 K": 0.8}}, "dielectric_response": {"method": "Perturbation theory in r²SCAN+rVV10 by our DFT code, on a shifted 2×2×2 mesh, with the ions' part from the harmonic modes at Γ. One soft mode can dominate that part in a cell.", "known_error": "These weren't themselves checked against measurements. In 356 oxide cells both constants were a median 2% above those of a method in VASP, whose static constant erred by about 25% against measured oxides. That one was 1.6 to 1.8 times too high for five of nine films with much La or Zr, and only 0.4 to 0.6 of the four highest measured constants, those of Nb₂O₅, SrTa₂O₆, LaLuO₃ and a bismuth borate.", "electronic_dielectric_constant": 3.8, "static_dielectric_constant": 19.5, "mean_born_charges_e": {"Al": 2.65, "Hf": 4.72, "La": 4.02, "O": -2.37}}, "run_times": ["r²SCAN+rVV10 relaxation, perturbation theory with a field and Allen–Feldman sums in our DFT code (102 atoms): 761 s on 16 vCPUs (AMD EPYC)."]}